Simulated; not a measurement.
{"material": "amorphous Ge₃₉Sb₁₂Se₂₇S₂₂", "nominal_atomic_percent": {"Ge": 39.0, "S": 22.0, "Sb": 12.0, "Se": 27.0}, "how_its_cells_were_made": "A learned potential (a NEP) cooled 6 melts of about 100 atoms (starting temperature 1200 K) at 0.7 K/ps, under 0.3 GPa, and another, PET-MAD, annealed them. VASP, in r²SCAN+rVV10 without spin, then relaxed each glass's atoms and volume at 0 K. The melts were cooled under a load, which was chosen to bring six trial glasses near their measured densities. So fast a quench leaves more disorder than a real glass has, and the composition may really crystallise or unmix.", "cell": "Number 5 of 6. One cell's values scatter about the glass's.", "atoms_in_the_cell": {"Ge": 39, "S": 22, "Sb": 12, "Se": 27}, "structure": {"method": "A learned potential's quench, last relaxed in r²SCAN+rVV10 by our DFT code.", "cubic_cell_side_angstrom": 13.807, "positions_angstrom": {"Ge": [[7.28, 13.49, 10.55], [6.74, 1.79, 0.24], [3.66, 4.25, 9.46], [10.38, 6.21, 1.12], [0.32, 9.66, 6.11], [11.34, 8.53, 2.44], [7.54, 12.38, 4.56], [13.77, 12.81, 9.4], [1.27, 12.72, 1.0], [5.43, 9.06, 6.02], [2.27, 6.29, 8.67], [12.68, 4.15, 13.18], [9.25, 7.5, 11.51], [13.79, 11.33, 4.35], [4.13, 7.26, 4.93], [7.28, 8.62, 8.87], [12.94, 4.74, 10.37], [12.6, 13.05, 0.96], [4.73, 12.55, 12.86], [11.65, 12.63, 4.67], [12.11, 7.9, 8.69], [6.27, 11.35, 6.45], [1.39, 10.93, 13.05], [11.99, 13.77, 6.86], [9.7, 11.12, 4.49], [1.0, 10.46, 9.39], [9.82, 9.37, 6.36], [7.71, 6.42, 6.02], [0.52, 2.83, 7.52], [9.35, 5.04, 11.26], [12.69, 8.76, 12.12], [2.02, 12.49, 3.35], [9.76, 0.02, 13.6], [7.65, 10.84, 13.68], [10.94, 1.99, 9.48], [5.66, 12.98, 2.96], [11.53, 10.8, 0.35], [2.25, 6.18, 6.08], [9.23, 13.8, 2.29]], "S": [[6.57, 13.06, 0.82], [9.7, 11.71, 12.76], [6.57, 11.48, 11.69], [2.67, 0.52, 0.27], [8.4, 2.17, 1.96], [4.2, 7.7, 2.77], [4.92, 6.87, 13.34], [13.12, 11.17, 12.1], [12.56, 6.28, 0.27], [0.24, 8.36, 10.11], [10.56, 4.5, 9.43], [9.27, 7.95, 13.64], [0.26, 5.16, 8.23], [13.41, 2.42, 9.83], [12.3, 9.91, 7.38], [8.6, 6.99, 8.04], [7.2, 4.39, 11.35], [10.78, 7.99, 4.67], [7.5, 8.46, 5.08], [8.31, 1.17, 12.3], [7.18, 8.22, 11.03], [9.75, 10.27, 2.4]], "Sb": [[6.77, 3.17, 3.75], [1.38, 1.52, 12.11], [6.34, 4.59, 9.04], [11.58, 5.89, 5.74], [3.43, 3.59, 12.08], [0.49, 5.27, 2.56], [3.0, 7.59, 11.98], [3.07, 10.93, 11.06], [2.71, 13.73, 10.07], [4.08, 5.6, 1.46], [5.66, 1.36, 6.61], [4.4, 1.55, 2.72]], "Se": [[4.07, 11.2, 3.18], [12.05, 4.53, 3.62], [4.7, 12.85, 7.4], [11.73, 0.55, 2.94], [2.51, 0.81, 4.34], [2.27, 9.92, 7.38], [9.15, 4.75, 5.3], [10.61, 9.13, 10.35], [7.88, 10.86, 8.22], [2.11, 4.29, 4.61], [6.55, 4.87, 1.75], [5.57, 5.38, 5.76], [9.99, 4.09, 13.34], [3.01, 2.36, 8.18], [11.94, 0.77, 13.03], [5.08, 8.22, 8.27], [0.53, 13.42, 7.05], [11.33, 12.82, 8.98], [8.06, 0.6, 5.66], [5.06, 0.73, 11.31], [11.17, 2.18, 7.0], [7.09, 2.13, 8.61], [1.41, 8.63, 13.79], [13.5, 9.87, 2.48], [0.38, 7.45, 5.16], [1.57, 5.41, 12.29], [0.22, 3.07, 1.26]]}}, "density": {"method": "The volume that VASP's r²SCAN+rVV10 gave after the learned potential's quench.", "known_error": "It was about 4% under the measured density in 32 chalcogenide glasses and films.", "g_per_cm3": 4.5}, "thermal_conductivity": {"method": "Calculated by the harmonic theory of Allen and Feldman, in r²SCAN+rVV10 without spin, by our plane-wave PAW DFT code. That relaxed the cell's atoms again at its volume, to 0.003 eV/Å, and found its force constants by perturbation theory, at 300 eV and Γ. They were interpolated to 4×4×4 wavevectors, with the long-ranged forces of the Born charges. A mode's diffusivity sums its couplings to the others by the heat flux, and we gave that sum's delta function a Gaussian's standard deviation of 0.46 meV, which is four spacings of the lower half of the modes. The modes have Bose–Einstein statistics, and the structure is frozen at every temperature. Anharmonicity, the long free paths of sound waves, any electrons' heat and a film's interfaces are left out.", "known_error": "It usually reads low, and it failed its check on changes. For about 35 chalcogenide glasses and films at room temperature, it gave a median of about 0.75 of the measured value, and 0.6 to 1.15 for eight in ten. Most bulk selenides read about 0.7, as did Ge₂Sb₂Te₅, the best-measured film, while one laboratory's films and two Te-rich glasses mostly read high. It followed the changes among bulk Ge–Ga–Se glasses, but among like tellurides it did worse than assuming none. Other temperatures are unchecked, and many such glasses soften or crystallise below 600 K.", "at_300_k_w_per_m_k": 0.202, "along_x_y_and_z_at_300_k_w_per_m_k": [0.22, 0.181, 0.204], "by_temperature_w_per_m_k": {"100 K": 0.174, "150 K": 0.19, "200 K": 0.196, "250 K": 0.2, "300 K": 0.202, "400 K": 0.204, "500 K": 0.205, "600 K": 0.205}}, "dielectric_response": {"method": "Perturbation theory in r²SCAN+rVV10 by our DFT code, on one shifted k-point, with the ions' part from the harmonic modes at Γ. One soft mode can dominate that part in a cell.", "known_error": "These weren't checked against measurements, and defect levels in a quenched cell's gap can inflate them. In 99 chalcogenide cells the electronic constant was a median 6% above that of a method in VASP, and the static one 9%. In this cell, the program warned that the k-points may be too few for this response.", "electronic_dielectric_constant": 11.2, "static_dielectric_constant": 23.1, "mean_born_charges_e": {"Ge": 2.03, "S": -2.34, "Sb": 2.18, "Se": -2.0}}, "run_times": ["r²SCAN+rVV10 relaxation, perturbation theory with a field and Allen–Feldman sums in our DFT code (100 atoms): 759 s on 16 vCPUs (AMD EPYC)."]}